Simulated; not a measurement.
{"formula": "HfTi2Ni4As4", "space_group": "Pm", "property": "plasma frequency and Fermi velocity", "method": {"name": "r²SCAN", "program": "Our DFT code and BoltzTraP2 26.3.1", "known_error": "In our tests on 28 metals, its plasma frequencies missed the measured ones by 13% in the median and were mostly too high, most of all in the magnets Fe and FeSn, at 1.7 and 2.6 times the measured."}, "notes": ["BoltzTraP2 interpolated the bands from 342 irreducible k-points. The sums over the Fermi surface are at 300 K, without spin–orbit coupling. The plasma frequency is Drude's, unscreened. All electrons are taken to have one mean free path λ, which isn't calculated. Correlations that make electrons heavier are left out."], "caution": "Some of these results are doubtful; see the notes after them.", "values": {"plasma_frequency_eV": 1.16, "rms_fermi_velocity_1e5_m_per_s": 1.95, "resistivity_times_mean_free_path_1e-16_ohm_m2": 77.1, "lowest_plasma_frequency_eV": 1.01, "highest_plasma_frequency_eV": 1.28, "resistivity_times_mean_free_path_along_best_axis_1e-16_ohm_m2": 65.9, "resistivity_times_mean_free_path_along_worst_axis_1e-16_ohm_m2": 102}, "structure": {"cell": {"a": 6.29, "b": 3.713, "c": 7.057, "beta": 90.11}, "sites": [["Hf", "1a", 0, 0, 0], ["Ti", "1a", 0.4915, 0, 0.1408], ["Ti", "1b", 0.5455, 0.5, 0.5109], ["Ni", "1a", 0.4069, 0, 0.7626], ["Ni", "1a", 0.8867, 0, 0.3773], ["Ni", "1b", 0.1713, 0.5, 0.2652], ["Ni", "1b", 0.662, 0.5, 0.882], ["As", "1a", 0.2604, 0, 0.4536], ["As", "1a", 0.782, 0, 0.69], ["As", "1b", 0.288, 0.5, 0.9329], ["As", "1b", 0.7769, 0.5, 0.204]], "relaxed_in": "r²SCAN", "starting_structure": "a calculated one from the Open Quantum Materials Database"}, "ground_state": {"method": "r²SCAN", "program": "our DFT code", "energy_above_hull_meV_per_atom": 20, "magnetic_order": "none"}, "repeats": [{"of": "a sum over the Fermi surface", "report": ["Fermi surface at 300 K, on the structure that our DFT code relaxed, by BoltzTraP2 on VASP's bands in r²SCAN without spin–orbit coupling.", "The plasma frequency is 1.29 eV at 2° from [101], 1.18 along b and 1.01 at 5° from [10−1], with a root mean square of 1.16. The root-mean-square velocity is 1.96 × 10⁵ m/s. On its own k-mesh and at 300 K, this sum has 0.20 states per eV and atom at the Fermi level.", "With one mean free path for all electrons, the resistivity times that path is 65.9 × 10⁻¹⁶ Ω m² at 2° from [101], 71.5 along b and 102 at 5° from [10−1], with a harmonic mean of 77.0.", "Each run chooses its own uniform k-mesh, which here has 1,232 points, so part of any difference from another run may be the mesh's."], "run_times": {"this_calculation": ["BoltzTraP2, band interpolation and Boltzmann transport, 2 runs (11 atoms, 4 bands): 2 s (130 irreducible k-points) and 2 s (342 irreducible k-points) on 4 vCPUs (AMD EPYC)."]}}], "notes_on_the_results": {"notes": ["The plasma frequency is 1.28 eV at 2° from [101], 1.17 along b and 1.01 at 5° from [10−1], with a root mean square of 1.16. On their own k-mesh, these sums have 0.20 states per eV and atom at the Fermi level.", "The resistivity times λ is 65.9 × 10⁻¹⁶ Ω m² at 2° from [101], 71.6 along b and 102 at 4° from [10−1], with a harmonic mean of 77.1.", "In this method it has few carriers, whose number rests on a slight overlap of the bands, so these figures are only rough.", "The remaining notes are on the crystal's structure and ground state.", "The crystal lies 20 meV per atom above another structure of this formula, one from OQMD in space group Pm too but with its atoms arranged differently."]}, "run_times": {"this_property": ["Our DFT code, r²SCAN single point with band energies, 3 runs (11 atoms, 280 k-points): from 17 s (bands at 130 k-points) to 34 s (bands at 320 k-points) on 16 vCPUs (AMD EPYC), summing to 79 s.", "BoltzTraP2, band interpolation and Boltzmann transport, 2 runs (11 atoms, 4 bands): 2 s (130 irreducible k-points) and 2 s (342 irreducible k-points) on 4 vCPUs (AMD EPYC).", "Together these used 21 vCPU-minutes."]}}